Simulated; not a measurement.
{"formula": "Ba2AlV2F11", "space_group": "P3_2", "property": "Bader charges", "method": {"name": "r²SCAN+U (U = 1 eV on V), with Bader's analysis of the density", "program": "our DFT code", "known_error": "In our tests on over 100 crystals, our DFT code's and VASP's mean charges of an element differed by 0.01 e in the median, and by about 0.3 e at most, in perchlorates, where our DFT code's match a calculation with all the electrons."}, "notes": ["Sites are numbered by element in the order of the structure's list, and are given only where an element's atoms differ by 0.05 e or more.", "A Bader charge is not an oxidation state: in a salt it's usually smaller, and in an alloy it also counts how the atoms share the space.", "Our own script averages the atoms' charges, and gives any maximum of the density on a bond between two like atoms of a non-metal or metalloid to those atoms.", "The remaining notes are on the crystal's structure and ground state.", "In our tests on five chlorides and bromides, the gap in r²SCAN with a U was up to 1.5 eV too narrow. We have tested no fluoride, whose gap may be several eV too narrow.", "r²SCAN+U can choose the wrong magnetic order, or give one to a crystal that really has none."], "values": {"mean_charges_e": {"Ba": 1.76, "Al": 2.63, "V": 1.61, "F": -0.85}, "charges_of_unlike_sites_e": {"F1": -0.82, "F2": -0.83, "F3": -0.87, "F4": -0.83, "F5": -0.84, "F6": -0.84, "F7": -0.88, "F8": -0.88, "F9": -0.87, "F10": -0.87, "F11": -0.86}, "mean_basin_volumes_Å3": {"Ba": 23.8, "Al": 3.0, "V": 10.6, "F": 13.7}}, "structure": {"cell": {"a": 7.365, "c": 14.222}, "sites": [["Ba", "3a", 0.0089, 0.1352, 0], ["Ba", "3a", 0.1604, 0.5201, 0.5319], ["Al", "3a", 0.4977, 0.1667, 0.1271], ["V", "3a", 0.0125, 0.6747, 0.1193], ["V", "3a", 0.4406, 0.1542, 0.6111], ["F", "3a", -0.0124, 0.6011, 0.258], ["F", "3a", 0.0236, 0.7571, 0.9795], ["F", "3a", 0.1021, 0.4226, 0.8353], ["F", "3a", 0.135, 0.0317, 0.8225], ["F", "3a", 0.1465, 0.3552, 0.309], ["F", "3a", 0.1517, 0.5061, 0.0809], ["F", "3a", 0.2959, 0.2314, 0.1358], ["F", "3a", 0.4334, 0.0722, 0.0137], ["F", "3a", 0.4143, 0.2658, 0.469], ["F", "3a", 0.548, 0.225, 0.7568], ["F", "3a", 0.5462, 0.2362, 0.2503]], "relaxed_in": "r²SCAN+U (U = 1 eV on V)", "starting_structure": "a calculated one from the Materials Project"}, "ground_state": {"method": "r²SCAN+U", "program": "our DFT code", "energy_above_hull_meV_per_atom": 44, "magnetic_order": "ferrimagnetic"}, "notes_on_the_results": {"notes": ["The remaining notes are on the crystal's structure and ground state.", "Its opposed V moments are equal, as in an antiferromagnet, and it counts as ferrimagnetic only because no symmetry relates their sites."]}, "run_times": {"this_property": ["Our DFT code, r²SCAN+U single point with Bader charges (48 atoms, 72 k-points, spin-polarised): 2.2 min on 16 vCPUs (AMD EPYC)."]}}